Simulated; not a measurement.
{"formula": "Rb3Ag2FeCl9", "space_group": "P-3m1", "property": "band gap", "method": {"name": "HSE06, without phonons or spin–orbit coupling", "program": "dft", "known_error": "In our tests HSE06 and r²SCAN disagreed on which magnets are half-metals, as on Co₂MnSi and Co₂FeSi, and we have no test of one spin's gap against measurement."}, "notes": ["HSE06 exaggerates a metal's splitting of the spins, and can make a half-metal of one that really has no such gap, or no moments.", "The calculation keeps the crystal's symmetry, so it could miss a gap that needs orbitals or charges to order, or atoms to pair.", "The remaining notes are on the crystal's structure and ground state.", "r²SCAN+U+rVV10 can choose the wrong magnetic order, or give one to a crystal that really has none."], "caution": "The crystal's structure or ground state is in some doubt; see the notes after the results.", "structure": {"cell": {"a": 7.122, "c": 8.756}, "sites": [["Rb", "1a", 0, 0, 0], ["Rb", "2d", "1/3", "2/3", 0.322], ["Ag", "2d", "1/3", "2/3", 0.8308], ["Fe", "1b", 0, 0, 0.5], ["Cl", "3e", 0.5, 0, 0], ["Cl", "6i", 0.1589, 0.8411, 0.6566]], "relaxed_in": "r²SCAN+U+rVV10 (U = 2.5 eV on Fe)", "starting_structure": "a calculated one from the Alexandria database"}, "values": {"band_gap_eV": 0.0, "gap_of_one_spin_eV": 1.89, "sizes_of_the_largest_moments_within_atomic_spheres_μB": {"Fe": 4.06, "Ag": 0.16, "Cl": 0.12}}, "ground_state": {"method": "r²SCAN+U+rVV10", "program": "dft", "energy_above_hull_meV_per_atom": 11, "band_gap_eV": 0.0, "magnetic_order": "ferromagnetic"}, "notes_on_the_results": {"notes": ["It is a half-metal in HSE06: the minority spin has a gap of 1.89 eV, with the Fermi level about 0.6 eV above the gap's lower edge.", "In r²SCAN+U+rVV10 it is a half-metal too.", "The remaining notes are on the crystal's structure and ground state.", "The Fe ions lie on a symmetry axis and, by a rough count from the net moment, may have their d level partly filled. Uniform strains that split it led to no clearly lower state, but no run started from a Jahn–Teller distortion that alternates from ion to ion. So r²SCAN+U+rVV10 could have missed a gap that needs such a distortion, or an order of the orbitals or charges.", "The crystal comes out as a metal with its U, which suits insulators: a U favours moments, and an order of charges or orbitals that would open a gap can be missed."]}, "run_times": {"this_property": ["HSE06 single point with band energies (15 atoms, 36 k-points, bands at 6 k-points, spin-polarised): 84 s on 16 vCPUs (AMD EPYC).", "HSE06 single point with band energies (15 atoms, 36 k-points, bands at 6 k-points, spin-polarised): 66 s on 32 vCPUs (Intel Xeon).", "PBEsol+U single point, 6 runs (15 atoms, 9 k-points, spin-polarised): 4 to 6 s each on 4 vCPUs (AMD EPYC), summing to 30 s.", "PBEsol+U search for the lowest filling of the orbitals (15 atoms, 9 k-points, spin-polarised, light settings): 4 s on 4 vCPUs (AMD EPYC).", "Together these used 60 vCPU-minutes."]}}